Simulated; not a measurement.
{"formula": "Ca3Ni7Pd2", "space_group": "R-3m", "property": "orbital make-up of the electronic states", "method": {"name": "r²SCAN, with Löwdin's projections of the states", "program": "our DFT code", "known_error": "In our tests on 61 crystals, our DFT code and VASP agreed within 0.05 eV on a centre and 1 point on a share nine times in ten, but another choice of orbitals often changes a share by 10 to 60% of itself, and typically moves a centre by 0.1 eV, or by 0.3 for an early metal's d and 0.7 for a metal's p."}, "notes": ["Our DFT code projects the states on free atoms' orbitals, made orthogonal by Löwdin's method, and our own script averages over energy, so counts and shares are approximate.", "A shell's centre is the mean energy of the middle 80% of its filled states, over all its element's atoms, and its marks are the means around their 10% and 90% points. Its count includes its share of the bonds, so a formally empty shell has one too.", "Energies are from the Fermi level, and states are counted down to −12 eV. A shell may have gaps between its marks, so its centre is a mean and needn't be a level. Weight in a distant band can pull a mark far out, and the centre too.", "Densities of states are of both spins, and are converged to about 5%, except beside narrow peaks and in dips. Those at the Fermi level are averaged over about 0.1 eV, so beside a steep edge they take in its tail.", "The rest of the states lies in shells that aren't named, such as most elements' outer s, or in no orbital, as between the atoms. Most metals' empty p shells aren't projected on, so their neighbours' counts and shares take in part of that weight.", "The empty d shell of Ca is projected on for the shares, and not for the counts.", "The d shell of Ca is wide enough to take in part of the neighbours' states, so its weight at the Fermi level can be too high.", "The remaining notes are on the crystal's structure and ground state.", "r²SCAN can give a metal moments that are too large, or that the real one lacks, and can choose the wrong order."], "caution": "The crystal's structure or ground state is in some doubt; see the notes after the results.", "values": {"filled_shells": {"Ni 3d": {"electrons_per_atom": 8.9, "centre_eV": -1.66, "lower_mark_eV": -3.1, "upper_mark_eV": -0.6}, "Pd 4d": {"electrons_per_atom": 9.5, "centre_eV": -3.1, "lower_mark_eV": -4.4, "upper_mark_eV": -1.0}}, "states_at_the_fermi_level_per_eV_per_atom": 0.6, "mean_states_per_eV_per_atom_in_ranges_from_the_fermi_level": {"−1.5 to 0 eV": 1.94, "−0.3 to 0 eV": 0.8, "0 to 0.3 eV": 0.59, "0 to 1.5 eV": 0.48}, "shares_at_the_fermi_level_percent": {"Ni 3d": 70, "Pd 4d": 8, "Ca 3d": 6, "the rest": 16}, "states_at_the_fermi_level_per_eV_per_atom_of_its_element": {"Ca 3d": 0.14, "Ni 3d": 0.72, "Pd 4d": 0.29}}, "structure": {"cell": {"a": 5.014, "c": 24.886}, "sites": [["Ca", "3a", 0, 0, 0], ["Ca", "6c", 0, 0, 0.1404], ["Ni", "3b", 0, 0, 0.5], ["Ni", "18h", 0.1658, 0.8342, 0.4188], ["Pd", "6c", 0, 0, 0.3322]], "relaxed_in": "r²SCAN", "starting_structure": "a calculated one from the Open Quantum Materials Database"}, "ground_state": {"method": "r²SCAN", "program": "our DFT code", "energy_above_hull_meV_per_atom": 63, "magnetic_order": "ferromagnetic", "kind_of_order_is_decided_in_this_method": false}, "notes_on_the_results": {"notes": ["Within 1.5 eV of the Fermi level the density of states, per eV and atom and averaged over about 0.1 eV, is highest (3.01) at −1.10 eV. Within 1.5 eV of the Fermi level it is lowest (0.32) at +1.00 eV.", "The remaining notes are on the crystal's structure and ground state.", "The magnetic order is undecided, since the lowest states are too close to rank with confidence."]}, "run_times": {"this_property": ["Our DFT code, r²SCAN single point with density of states, 2 runs (12 atoms, 8×8×8 k-mesh, 15×15×15 k-mesh for the density of states, spin-polarised): 85 to 91 s each on 16 vCPUs (AMD EPYC).", "Of these, the runs added for the analysis of the shells (methods run: r²SCAN) used 24 vCPU-minutes.", "Of these, the runs added for the analysis of the Fermi level (methods run: r²SCAN) used 23 vCPU-minutes.", "A calculation may also rest on runs that weren't added for it."]}}